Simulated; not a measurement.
{"formula": "Cr3H9S2O15", "space_group": "P1", "property": "band gap", "method": {"name": "HSE06, without phonons or spin–orbit coupling", "program": "dft", "known_error": "In our tests on 44 magnetic insulators of 3d metals, HSE06 missed the measured gap, mostly an edge of absorption, by 0.7 eV on average, and was usually too wide."}, "notes": ["Whether the gap is direct is judged in the zone of the magnetic cell, which is twice as large as the crystal's primitive cell and folds its bands.", "Excitations within a partly filled d shell can absorb light far below this gap.", "The remaining notes are on the crystal's structure and ground state.", "r²SCAN+U+rVV10 can choose the wrong magnetic order, or give one to a crystal that really has none."], "structure": {"cell": {"a": 6.951, "b": 6.97, "c": 6.973, "alpha": 62.8, "beta": 62.34, "gamma": 62.79}, "sites": [["Cr", "1a", 0, 0, 0], ["Cr", "1a", 0.0006, 0.5027, 0.4945], ["Cr", "1a", 0.4969, 0.0075, 0.4958], ["H", "1a", 0.1453, 0.9274, 0.461], ["H", "1a", 0.2846, 0.692, 0.1857], ["H", "1a", 0.3068, 0.7173, 0.8047], ["H", "1a", 0.3065, 0.3071, 0.214], ["H", "1a", 0.6869, 0.6995, 0.7833], ["H", "1a", 0.7055, 0.28, 0.2026], ["H", "1a", 0.7143, 0.3037, 0.8091], ["H", "1a", 0.8895, 0.9018, 0.5645], ["H", "1a", 0.9377, 0.098, 0.6067], ["S", "1a", 0.306, 0.314, 0.8031], ["S", "1a", 0.6848, 0.6957, 0.1933], ["O", "1a", 0.1185, 0.7377, 0.2338], ["O", "1a", 0.1634, 0.1743, 0.9976], ["O", "1a", 0.1657, 0.5077, 0.6622], ["O", "1a", 0.2604, 0.2664, 0.3789], ["O", "1a", 0.2689, 0.8807, 0.766], ["O", "1a", 0.3934, 0.4024, 0.8901], ["O", "1a", 0.503, 0.1749, 0.6602], ["O", "1a", 0.486, 0.8372, 0.3352], ["O", "1a", 0.5995, 0.6065, 0.1055], ["O", "1a", 0.7249, 0.1258, 0.2222], ["O", "1a", 0.7463, 0.7522, 0.617], ["O", "1a", 0.8225, 0.5047, 0.3365], ["O", "1a", 0.8274, 0.8355, -0.0011], ["O", "1a", 0.8812, 0.2523, 0.7489], ["O", "1a", 0.9819, 0.0088, 0.5025]], "relaxed_in": "r²SCAN+U+rVV10 (U = 1 eV on Cr)", "starting_structure": "a guess, made by putting other elements into another crystal's structure, and relaxing or resizing it with learned potentials"}, "values": {"band_gap_eV": 4.85, "gap_type": "direct", "least_direct_gap_eV": 4.85, "sizes_of_the_largest_moments_within_atomic_spheres_μB": {"Cr": 2.43}}, "ground_state": {"method": "r²SCAN+U+rVV10", "program": "dft", "energy_above_hull_meV_per_atom": 0, "band_gap_eV": 3.22, "magnetic_order": "antiferromagnetic"}, "run_times": {"this_property": ["HSE06 single point with band energies (58 atoms, 12 k-points, bands at 6 k-points, spin-polarised): 3.4 min on 16 vCPUs (Intel Xeon)."]}}